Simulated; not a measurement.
{"formula": "Ba3PaF10", "space_group": "Cmcm", "property": "magnetic ground state among collinear orders", "method": {"name": "r²SCAN", "program": "dft", "known_error": "On compounds of Ce, Yb and the actinides in our tests, it told rightly whether a magnet has a net moment or is an antiferromagnet in 29 of 41, and gave moments to 30 of 43 that have no magnetic order. Its competing phases and elements may have used any of our builds. Put on one zero, their energies agreed within 0.13 meV per atom in nine of ten, but about one magnetic run in fifty ended in another state."}, "notes": ["The moments are spins alone, and a site's is that within a sphere whose radius is about 0.4 of its atom's shortest bond.", "The values with spin–orbit coupling rest on a further run, with no atom moved and the spins started along c. All the others leave it out.", "Few compounds of Pa have been made, so a missing competing phase is likelier than usual.", "A partly filled 5f shell has several states in r²SCAN, and a calculation can end in one that is up to 0.1 eV per atom above the lowest, with another gap and another ranking of the magnetic orders.", "The moments on protactinium are the spins alone, without the orbital moment, which opposes the spin and is usually as large or larger. The real moments on protactinium, and their order, may be quite different, or they may vanish.", "This is the lowest state found from eight collinear starts.", "r²SCAN puts the filled 5f levels of protactinium too high and the empty ones too low, so the real gap may be much wider than r²SCAN's, as it was by 1.5 to 2 eV in our tests of three dioxides.", "With spin–orbit coupling a gap in r²SCAN is usually too narrow, so it needn't be nearer the real one than the gap without."], "caution": "Some of these results are doubtful; see the notes after them.", "structure": {"cell": {"a": 11.175, "b": 13.481, "c": 6.284}, "sites": [["Ba", "4c", 0, 0.1088, 0.25], ["Ba", "8g", 0.219, 0.3898, 0.25], ["Pa", "4c", 0, 0.6779, 0.25], ["F", "8e", 0.1356, 0, 0], ["F", "8f", 0, 0.4048, 0.0532], ["F", "8g", 0.1768, 0.5912, 0.25], ["F", "16h", 0.1232, 0.2267, 0.5238]], "relaxed_in": "r²SCAN", "starting_structure": "a guess, made by putting other elements into another crystal's structure, and relaxing or resizing it with learned potentials"}, "values": {"magnetic_order": "ferromagnetic", "kind_of_order_is_decided_in_this_method": false, "net_moment_μB_per_formula_unit": 1.0, "magnetisation_T": 0.049, "site_moments_μB": {"Pa": 0.79}, "with_spin_orbit": {"sizes_of_spin_moments_μB": {"Pa": 0.74}, "net_spin_moment_μB_per_formula_unit": 0.94}, "without_it_on_the_same_k_points": {"sizes_of_spin_moments_μB": {"Pa": 0.79}, "net_spin_moment_μB_per_formula_unit": 1.0}}, "ground_state": {"method": "r²SCAN", "program": "dft", "energy_above_hull_meV_per_atom": 0}, "notes_on_the_results": {"notes": ["The lowest orders that were compared lie within 1 meV per magnetic atom of each other, so in this method the crystal would order only below about 10 K, if at all, unless other pairs of spins couple more strongly.", "The magnetic order is undecided, since the lowest states are too close to rank with confidence. One of them has opposed spins and no net moment, and the values are for another."]}}